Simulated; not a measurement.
{"formula": "LaIr2B2C", "space_group": "I4/mmm", "property": "optical response and colour of a metal", "method": {"name": "r²SCAN", "program": "dft", "known_error": "In our tests on 21 metals, its reflectance near 633 nm missed the measured one by 4 percentage points in the median, but by 19 to 28 in copper, TiN and AuAl₂, and in an earlier test by 38 in VN."}, "notes": ["The spectrum is that of independent particles, without local fields or spin–orbit coupling. The free electrons' damping isn't calculated, but taken as 0.1 eV. The transitions between bands are smeared by 0.1 eV, and their lifetimes, which would smooth peaks and dips, are left out.", "A reflectance is a flat surface's at normal incidence, and the colour is that of its mirror reflection in daylight. They and ε are means over polarisations. The film is free-standing and has that mean ε, and the sunlight is AM1.5G. The sphere is far smaller than the wavelength, and a value for a range is a mean over photon energy.", "r²SCAN misplaces the f levels of La, so the transitions from or to them are unreliable.", "The lowest plasmon is taken as the first energy at which ε₁ rises through zero with an ε₂ under 2, or under 5 if that zero is sharp. The strongest peak of energy loss can lie far higher. Over 8 eV ε₁ often grazes zero, so the plasmon can be many eV wide, and another zero could have counted. Its energy hasn't been tested against measurement."], "structure": {"cell": {"a": 3.875, "c": 10.494}, "sites": [["La", "2a", 0, 0, 0], ["Ir", "4d", 0, 0.5, 0.25], ["B", "4e", 0, 0, 0.3554], ["C", "2b", 0, 0, 0.5]], "relaxed_in": "r²SCAN", "starting_structure": "a calculated one from the Materials Project"}, "values": {"unscreened_plasma_energy_of_free_electrons_eV": 4.79, "least_unscreened_plasma_energy_over_polarisations_eV": 3.67, "polarisation_of_plasmon_and_onset": "across c", "lowest_plasmon_eV": 15.78, "interband_onset_eV": null, "reflectance_percent": {"450 nm": 48, "550 nm": 45, "633 nm": 46, "650 nm": 47}, "permittivity_at_633_nm": {"ε1": 4.1, "ε2": 14}, "interband_ε2": {"0.5 eV": 31, "0.75 eV": 30, "1 eV": 22, "1.25 eV": 19, "1.5 eV": 16, "2 eV": 14, "3 eV": 17, "5 eV": 7.9}, "colour_CIELAB": {"L*": 73, "a*": 2, "b*": -2, "C*": 3}, "sunlight_absorbed_by_an_opaque_piece_percent": 46, "daylight_through_a_10_nm_film_percent": 29, "width_of_hyperbolic_range_eV": 0.0, "absorption_of_a_small_sphere_in_water_um2_per_um3": {"400 to 700 nm": 15, "700 to 1350 nm": 7.1}, "mean_interband_ε2_from_800_to_2500_nm": 24}, "ground_state": {"method": "r²SCAN", "program": "dft", "energy_above_hull_meV_per_atom": 68, "magnetic_order": "none"}, "notes_on_the_results": {"notes": ["The free electrons' plasma energy is 4.79 eV (5.3 across c and 3.7 along c). The plasmon is given for light polarised across c, where the crystal conducts best. That polarisation's ε₁ first rises through zero at 1.94 eV, but with an ε₂ of 13 that is too damped to count as a plasmon. The lowest zero that is sharp, or has little loss, is the plasmon at 15.78 eV.", "Up to 8 eV, the mean ε₂ of the transitions between bands has local peaks of 17 at 2.7 eV and 8.3 at 6.6 eV. For light polarised across c, the ε₂ of the transitions between bands is already over 1 at 0.3 eV, the lowest energy that is looked at, so no onset is given. A clear window, in which it stays under 1 just above the plasmon, is looked for only where the plasmon lies under 5 eV.", "The absorption of a small sphere of it in water has no strong, clear peak between 0.5 and 5 eV, but rises to 55 μm² per μm³ by 5 eV. The sphere's plasmon needs ε₁ near −3.5 and a small ε₂.", "From 2.96 eV to 5.34 eV, ε₁ is negative for one polarisation and positive for another, and that is the widest of several such stretches. But to count as hyperbolic it has to be larger in size than ε₂ in both, and no such range is 0.05 eV wide. Within that stretch it comes nearest at 3.76 eV, where ε is 3.4 + 9.3i across c and −3.5 + 9.2i along c."]}, "run_times": {"this_property": ["r²SCAN single point with independent-particle optics (6 atoms, 864 k-points, 48 empty bands): 3.5 min on 4 vCPUs (AMD EPYC)."]}}